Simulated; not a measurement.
{"formula": "HgZnSe2", "space_group": "I-42d", "property": "point defect", "of": {"defect": "Hg vacancy"}, "method": {"name": "HSE06 supercell at one k-point, with the atoms held where r²SCAN+rVV10 left them after a search in PBEsol, and corrected for its size", "program": "VASP 6.6.1, with our DFT code for the band gap and the permittivities, and pydefect 0.10.1 for the correction", "known_error": "This sort of defect wasn't checked systematically, but donors' levels deeper than 0.1 eV were 0.3 eV from measured ones on average, and anion vacancies' 0.5 eV; it binds localised holes less deeply than our study in r²SCAN, by up to 2 eV in the widest gaps."}, "caution": "Some of these results are doubtful; see the notes after them.", "values": {"host_band_gap_eV": 1.0, "stable_charges": [2, 0, -2], "further_charges_may_be_stable": true, "transition_levels": [{"charges": "+2/0", "above_valence_band_eV": 0.28, "below_conduction_band_eV": 0.72}, {"charges": "0/-2", "above_valence_band_eV": null, "below_conduction_band_eV": null}]}, "structure": {"cell": {"a": 5.914, "c": 11.631}, "sites": [["Hg", "4a", 0, 0, 0], ["Zn", "4b", 0, 0, 0.5], ["Se", "8d", 0.2815, 0.25, 0.125]], "relaxed_in": "r²SCAN+rVV10", "starting_structure": "a calculated one from the Alexandria database"}, "ground_state": {"method": "r²SCAN+rVV10", "program": "our DFT code", "energy_above_hull_meV_per_atom": 17, "magnetic_order": "none"}, "notes_on_the_results": {"notes": ["Charges from +2 to −2 were calculated, in a supercell of 48 atoms whose images lie 11.0 Å apart. There, at one mean-value k-point, away from Γ, VASP relaxed 22 defect structures with PBEsol, and then, with r²SCAN+rVV10, the best at each charge that the defect held. A relaxation stops, often at its first step in the second functional, once it is predicted to gain under 4 meV more in the first or 8 meV in the second, and that gain is counted. One that runs out of steps may have up to 50 meV left. The size correction (after Kumagai and Oba) uses a static permittivity of 14.5 to 17.3 by axis, from our DFT code's perturbation theory with r²SCAN. That functional gives this crystal a direct gap of only 0.48 eV, so the permittivity is a rough one, from a coarse k-mesh that avoids the points of high symmetry.", "VASP then ran HSE06 on five of the defect's structures and on the perfect cell, with the atoms held. Those are the states that were stable in r²SCAN or might become so, and the hybrid hasn't tested any other charge. The valence-band top is the perfect cell's highest level, moved by r²SCAN's step from its k-point to the true top, and the gap of 1.0 eV is HSE06's by our DFT code. These values leave out spin–orbit coupling, which narrows the ground state's gap by 0.08 eV.", "A hybrid can put a charge's structures and spins in another order than r²SCAN+rVV10 does, and tends to favour bonds between anions. So any other one that r²SCAN+rVV10 had relaxed was to be repeated too, if by r²SCAN+rVV10's differences of energy it would come within 0.2 eV of being stable in HSE06, or within 0.8 eV where it has more such bonds than r²SCAN+rVV10's choice. That added one run, at a charge of +2, but that changes none of the stable states.", "As the Fermi level rises through the gap, the defect's charge goes from +2 to 0, then −2. (+2/0) lies 0.28 eV above the valence-band top and 0.72 eV below the conduction-band bottom. It takes more than one electron at once, but a charge between may be stable, so a negative U isn't shown.", "At a charge of −2, its 4 nearest Se (at first 2.66 Å away) move about 0.3 Å inwards. At a charge of 0, one Se atom nearby moves 1.2 Å towards the site, and then has 1 Se at 2.41 Å, 1 Zn at 2.51 Å and 1 Hg at 2.67 Å, while one other Se atom moves 0.7 Å towards the site. At a charge of +2, one Se atom nearby moves 3.3 Å, into the empty site, and then has 3 Se at 2.48 to 2.66 Å.", "At a charge of 0 or above, the vacancy's holes can bond the anions around it in many ways. So further starting structures brought those anions together, or moved one towards the empty site. The most promising new structures, if any, were also relaxed in r²SCAN+rVV10, and count where it finds them clearly lower. A still lower one isn't ruled out. That near the valence-band top, and at so high a charge, (+2/0) may not lie in the gap at all, given the error of the correction for the cell's size.", "At a charge of +2 it has in effect become Se on Hg's site beside a vacancy of Se. No barrier to that change was calculated, so a plain vacancy may persist, with other levels. Only the nearest neighbours are listed, so longer bonds may be left out.", "Separate calculations, on this crystal or similar ones, suggest that, at a charge of +2, +1 or 0, the vacancy may have a lower structure than this search found. So the values that this is estimated to change most aren't given, and others may be off by some tenths of an eV. The other values and notes are for the structures that were found, which may persist behind a barrier that wasn't calculated.", "The remaining notes are on the crystal's structure and ground state.", "Only estimates put some other structures of this formula higher, so one may still be lower. They rest partly on a stored DFT result in our DFT code's r²SCAN, shifted by a fit to the scale of our DFT code's r²SCAN+rVV10, and partly on a structure that a learned potential relaxed, and DFT didn't.", "In r²SCAN+rVV10, a gap as narrow as this crystal's is often half the real one, or less."]}, "run_times": {"this_property": ["Our DFT code, r²SCAN single point, 2 runs (8 atoms): 8 s (75 k-points) and 15 s (200 k-points) on 4 vCPUs (AMD EPYC).", "Our DFT code, r²SCAN single point with band energies, 2 runs (8 atoms, 147 k-points): 8 s (bands at 3 k-points) and 23 s (bands at 70 k-points) on 4 vCPUs (AMD EPYC).", "Our DFT code, HSE06 single point (8 atoms, 75 k-points): 44 s on 16 vCPUs (Intel Xeon).", "Our DFT code, r²SCAN single point with band energies (8 atoms, 5×5×5 k-mesh, bands at 4 k-points): 14 s on 4 vCPUs (Intel Xeon).", "Our DFT code, r²SCAN DFPT permittivity and Born charges with their ground state (8 atoms, 75 k-points): 23 min on 4 vCPUs (Intel Xeon).", "Our DFT code, r²SCAN DFPT Γ-point phonons with their ground state (8 atoms, 75 k-points): 12 min on 16 vCPUs (Intel Xeon).", "pydefect, finite-size charge corrections, 27 runs: 2 to 4 s each on 4 vCPUs, summing to 70 s.", "Its runs, timed or not, include those on the perfect crystal, and the semilocal search for the defect's structures."]}}